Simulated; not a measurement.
{"formula": "CaZn2F6", "space_group": "C2/m", "property": "large polarons", "method": {"name": "r²SCAN, by Fröhlich's model and Feynman's solution of it, from the band masses, the Born charges and the vibrations at Γ", "program": "dft", "known_error": "In our tests on six simple semiconductors and halides, the electrons' coupling lay within 20% of the value that follows from measurements in five (listed by Devreese, arXiv:cond-mat/0004497) and was half of it in CuCl (whose measured phonon we took from memory), and holes, edges of d or f bands and compounds of Pb, Bi or Po weren't tested."}, "notes": ["Masses are in electron masses, at the polar phonons' energy from each band edge, and α is the Fröhlich coupling. The model leaves out short-range forces, which can trap a carrier whatever its α.", "Here k is in the reciprocal vectors of the cell that is given.", "The remaining notes are on the crystal's structure and ground state.", "The gap of a halide in r²SCAN is typically 25 to 35% too narrow, by our tests."], "caution": "Some of these results are doubtful; see the notes after them.", "structure": {"cell": {"a": 10.235, "b": 3.87, "c": 7.086, "beta": 119.73}, "sites": [["Ca", "2a", 0, 0, 0], ["Zn", "4i", 0.1737, 0, 0.6054], ["F", "4i", 0.0161, 0, 0.693], ["F", "4i", 0.2829, 0, 0.4074], ["F", "4i", 0.3526, 0, 0.8966]], "relaxed_in": "r²SCAN", "starting_structure": "a calculated one from the Alexandria database"}, "values": {"electron_frohlich_coupling": 4.66, "electron_polaron_binding_meV": 219, "electron_polaron_mass_m_e": 1.8, "hole_frohlich_coupling": 12.5, "hole_polaron_binding_meV": null, "hole_polaron_mass_m_e": null, "mean_longitudinal_polar_phonon_meV": 44}, "ground_state": {"method": "r²SCAN", "program": "dft", "energy_above_hull_meV_per_atom": 37, "magnetic_order": "none"}, "notes_on_the_results": {"notes": ["ε∞ is 2.18 and ε₀ is 9.02, and 1/ε∞ − 1/ε₀, as a mean over directions, is 0.342. The longitudinal polar modes that screen most lie between 15 and 64 meV. One mean stands for them only roughly.", "Electrons, at Γ: the conductivity mass is 0.56, and α uses ⟨√m⟩² = 0.56. Summed over the polar modes, α is 4.66, and with a mean phonon of 44 meV the length √(ħ/2mω) is 12.5 Å. The polaron is bound by 219 meV, and its mass is 1.8.", "Holes, at a point near k = (0, 0.42, 0.5): the conductivity mass is 3.4, and α uses ⟨√m⟩² = 4.1. Summed over the polar modes, α is 12.54, and with a mean phonon of 44 meV the length √(ħ/2mω) is 4.6 Å. The polaron is bound by 861 meV, and its mass is 3900. With the band's anisotropy, the coupling is taken to add to the polaron's mass as α = 16.29 would in a round band. By direction and band, the masses run from about 2.2 to 25 or more, so one mass stands for them only roughly. The polaron's binding and mass count as no value, since so strongly coupled a carrier may well trap itself and hop, which a large polaron's model doesn't describe.", "The remaining notes are on the crystal's structure and ground state.", "Another structure of this formula, one from Alexandria in space group P-31m, lies 20 meV per atom below the crystal."]}, "run_times": {"this_property": ["r²SCAN DFPT Γ-point phonons, permittivity and Born charges with their ground state (9 atoms, 100 k-points, further k-points of its own for the field's response): 15 s on 16 vCPUs (Intel Xeon).", "r²SCAN single point with band energies, 2 runs (9 atoms, 100 k-points): 6 s (bands at 1 k-point) and 13 s (bands at 105 k-points) on 4 vCPUs (Intel Xeon).", "r²SCAN single point with band energies (9 atoms, 100 k-points, bands at 197 k-points): 8 s on 16 vCPUs (Intel Xeon).", "Together these used 7.4 vCPU-minutes."]}}